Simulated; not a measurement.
{"formula": "Mg5InGa6", "space_group": "Immm", "property": "electric field gradients and quadrupole couplings", "method": {"name": "r²SCAN", "program": "dft", "known_error": "In our tests on 74 crystals, 83 quadrupole couplings of various elements lay typically 10% from the measured ones, and within 25% four times in five, though small ones can be far off."}, "notes": ["The gradients are for atoms at rest. Vzz is the tensor's principal value of largest size. A coupling is the size of eQVzz/h, for the isotope's tabulated quadrupole moment Q (Stone, IAEA, INDC(NDS)-0833, 2021). A site's number counts its element's sites in the structure's order.", "Spin–orbit coupling is left out, which can move the gradients at and beside In. In our tests it moved some heavy elements' by next to nothing, and Bi's in Bi₂Se₃ by over half."], "caution": "Some of these results are doubtful; see the notes after them.", "structure": {"cell": {"a": 4.257, "b": 8.266, "c": 12.946}, "sites": [["Mg", "2a", 0, 0, 0], ["Mg", "4i", 0, 0, 0.3379], ["Mg", "4j", 0.5, 0, 0.1686], ["In", "2d", 0.5, 0, 0.5], ["Ga", "4h", 0, 0.2598, 0.5], ["Ga", "8l", 0, 0.2445, 0.1718]], "relaxed_in": "r²SCAN", "starting_structure": "a calculated one from the Alexandria database"}, "values": {"sites": {"Mg1": {"Vzz_1e21_V_per_m2": -0.05, "asymmetry": 0.06, "isotope": "25Mg", "quadrupole_coupling_size_MHz": 0.257, "highest_NQR_line_MHz": 0.077}, "Mg2": {"Vzz_1e21_V_per_m2": -0.04, "asymmetry": 0.82, "isotope": "25Mg", "quadrupole_coupling_size_MHz": 0.201, "highest_NQR_line_MHz": 0.055}, "Mg3": {"Vzz_1e21_V_per_m2": 0.09, "asymmetry": 0.88, "isotope": "25Mg", "quadrupole_coupling_size_MHz": 0.443, "highest_NQR_line_MHz": 0.12}, "In": {"Vzz_1e21_V_per_m2": 4.58, "asymmetry": 0.85, "isotope": "115In", "quadrupole_coupling_size_MHz": 85.5, "highest_NQR_line_MHz": 13.4}, "Ga1": {"Vzz_1e21_V_per_m2": -2.49, "asymmetry": 0.74, "Vzz_axis": "along b", "isotope": "69Ga", "quadrupole_coupling_size_MHz": 10.3, "highest_NQR_line_MHz": 5.6}, "Ga2": {"Vzz_1e21_V_per_m2": -3.21, "asymmetry": 0.6, "Vzz_axis": "at 49° to its shortest bond (to Mg)", "isotope": "69Ga", "quadrupole_coupling_size_MHz": 13.3, "highest_NQR_line_MHz": 7.01}}}, "ground_state": {"method": "r²SCAN", "program": "dft", "energy_above_hull_meV_per_atom": 76, "magnetic_order": "none"}, "notes_on_the_results": {"notes": ["At Ga1, a coarser mesh of k-points changes the gradient by 20%.", "At Ga2, a coarser mesh of k-points changes the gradient by 16%.", "By Löwdin's projections, Ga1's p orbital along the axis of Vzz holds 0.98 electrons, and the two across it 0.77 each on average; Ga2's p orbital along the axis of Vzz holds 1.07 electrons, and the two across it 0.79 each on average. These counts move charge from anions to cations, so they compare only between sites with like neighbours, and to about 0.03 electron. In our tests such counts followed large changes of a gradient, but not always those of about 10%.", "At Mg1, Mg2, Mg3 and In, a coarser mesh of k-points may change the gradient by up to a quarter, or by 0.04 × 10²¹ V/m² where it is small.", "Where the asymmetry is near 1, Vzz's sign and axis say little."]}, "run_times": {"this_property": ["r²SCAN single point with electric field gradients, 2 runs (12 atoms): 9 s (400 k-points) and 16 s (864 k-points) on 16 vCPUs (AMD EPYC).", "r²SCAN single point (12 atoms, 400 k-points): 8 s on 16 vCPUs (AMD EPYC).", "Together these used 8.8 vCPU-minutes."]}}